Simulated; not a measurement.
{"formula": "TiPd14Ag", "space_group": "P4/mmm", "property": "plasma frequency and Fermi velocity", "method": {"name": "r²SCAN", "program": "The DFT code and BoltzTraP2 26.3.1", "known_error": "In our tests on 28 metals, its plasma frequencies missed the measured ones by 13% in the median and were mostly too high, most of all in the magnets Fe and FeSn, at 1.7 and 2.6 times the measured."}, "notes": ["BoltzTraP2 interpolated the bands from 9792 irreducible k-points. The sums over the Fermi surface are at 300 K, without spin–orbit coupling. The plasma frequency is Drude's, unscreened. All electrons are taken to have one mean free path λ, which isn't calculated. Correlations that make electrons heavier are left out."], "structure": {"cell": {"a": 5.566, "c": 7.758}, "sites": [["Ti", "1a", 0, 0, 0], ["Pd", "1b", 0, 0, 0.5], ["Pd", "1d", 0.5, 0.5, 0.5], ["Pd", "2e", 0, 0.5, 0.5], ["Pd", "2f", 0, 0.5, 0], ["Pd", "8r", 0.2453, 0.2453, 0.2462], ["Ag", "1c", 0.5, 0.5, 0]], "relaxed_in": "r²SCAN", "starting_structure": "a calculated one from the Alexandria database"}, "values": {"plasma_frequency_eV": 4.46, "rms_fermi_velocity_1e5_m_per_s": 3.49, "resistivity_times_mean_free_path_1e-16_ohm_m2": 10.4, "lowest_plasma_frequency_eV": 3.89, "highest_plasma_frequency_eV": 4.73, "resistivity_times_mean_free_path_along_best_axis_1e-16_ohm_m2": 9.64, "resistivity_times_mean_free_path_along_worst_axis_1e-16_ohm_m2": 12.2}, "ground_state": {"method": "r²SCAN", "program": "dft", "energy_above_hull_meV_per_atom": 21, "magnetic_order": "none"}, "notes_on_the_results": {"notes": ["The plasma frequency is 4.73 eV in the ab plane and 3.89 along c, with a root mean square of 4.46. On their own k-mesh, these sums have 0.94 states per eV and atom at the Fermi level.", "The resistivity times λ is 9.64 × 10⁻¹⁶ Ω m² in the ab plane and 12.2 along c, with a harmonic mean of 10.4."]}, "run_times": {"this_property": ["r²SCAN single point with band energies, 40 runs (16 atoms, 245 k-points): from 7 s (bands at 40 k-points) to 83 s (bands at 320 k-points) on 16 vCPUs, summing to 26 min.", "BoltzTraP2, band interpolation and Boltzmann transport, 5 runs (16 atoms, 18 bands): from 5 s (40 irreducible k-points) to 35 s (1,404 irreducible k-points) on 4 vCPUs (Intel Xeon), summing to 79 s.", "BoltzTraP2, band interpolation and Boltzmann transport, 2 runs (16 atoms, 18 bands): 76 s (3,672 irreducible k-points) and 8.0 min (9,792 irreducible k-points) on 32 vCPUs (Intel Xeon).", "Together these used 12 vCPU-hours."]}}